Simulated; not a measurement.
{"film": "Rh", "face": "Rh(111)", "precursor": "Rh(CH2CHCH2)3", "co_reactants": ["HI", "H2"], "about": "A calculated cycle of thermal atomic layer deposition (ALD), in growth on one face of the film itself, so it says nothing of nucleation on another material. Its values are calculated, and use a measurement only where they say so. The precursor and the process may never have been tried, and volatility wasn't calculated. * marks an adsorbed species, (g) a gas and (s) a solid. Formulas show which atoms are joined, and no multiple bonds.", "caveat": "In rev-vdW-DF2's tests of this slab with Cl, CO and an adatom, a finer k-mesh than the energies' moved an energy of adsorption by up to 0.01 eV (0.6%), a wider cell (where the site was the same) by 0.04 eV (2.1%), and more held layers by 0.06 eV (3.0%), where the percentages are of those energies' mean size. The clean slab has no moment in rev-vdW-DF2, but r²SCAN+rVV10 has a magnetic state that is 3 meV an atom lower, which isn't used.", "series": ["Thermal ALD on Rh(111) with HI and then H2, in which the metal's precursor changes", "Thermal ALD on Rh(111) from Rh(CH2CHCH2)3, in which the co-reactant changes", "Thermal ALD from Rh(CH2CHCH2)3 and HI and then H2, in which the film or its face changes"], "conditions": "Rh(CH2CHCH2)3 at 10 Pa for 2 s, then HI at 100 Pa for 10 s, then H2 at 100 Pa for 10 s, each followed by 5 s in vacuum.", "method": {"slab": "The slab was cut from the crystal at rev-vdW-DF2's lattice (a = 3.811 Å), and is 6.6 Å thick, with its lowest 50% of atoms held.", "dft": "Plane-wave PAW DFT in our DFT code. Each adsorbed fragment and each step was calculated alone on a slab about 11 to 14 Å wide. Learned potentials proposed poses and paths, and rev-vdW-DF2 gave the structures and the adsorbates' harmonic vibrations. r²SCAN+rVV10, optB88-vdW and RPBE are single points on those. optB88-vdW is close kin to rev-vdW-DF2, so their agreement shows little. RPBE has no dispersion, and can leave a molecule unbound on those structures, which acts as a false barrier to its landing, so its kinetics means little for bulky precursors.", "network": "The steps were listed by rule: the loss of each ligand, the scissions of small fragments, chosen transfers of H and of ligands, and the ways to volatile products. A step outside that list may be faster. A metal complex or silane that any of our cycles doses is taken only in the pose in which it lands, even where a step makes it on the face. Some have a form that is lower by 0.2 to about 2 eV, so such a step can be far too slow. A larger ligand breaks down only by the one or two routes that a rough search with the learned potential PET-MAD found easiest, and takes H in one order. That choice matters: for one Ru precursor, adding other cycles' carbon fragments cut the growth 7 to 600 times, and the precursor's own deposition thousands of times.", "rates": "Harmonic transition-state theory, on the adsorbates' own modes less a saddle's lowest, with those under 50 cm⁻¹ raised to that, and ideal gases with their full entropy. There's no tunnelling, and equivalent paths count once. Diffusion and a molecule's landing in its adsorbed state are assumed to have no barrier. An atom joins or leaves a solid, with no barrier, as a bare adatom. On a flat face a lone one usually lies well above the solid, so the last ligand may leave more easily at a real step or island. A metal atom can also do so with one of the face's O, as at a kink, and in a further run with one halogen. Either can give etching, which may or may not be real. Where DFT's layers of a compound film's own elements, or of Al or Zn, gather into islands, atoms also pass straight between those and the solids, which can speed etching as well as growth, though a step's values are a lone adatom's. Other atoms first have to leave theirs.", "simulation": "Our own mean-field rate equations, with 15 sites a nm² and nothing fitted to measurements, ran from the clean face for up to 100 cycles. Residues can go on building up for thousands, so even a growth that isn't marked as still changing may later fall, or stop. By-products never return, one with a metal, Si or B but no C or H leaves no faster than its vapour pressure in that functional allows (where it isn't also a reactant, and the calculated solids and 100 Pa of O2 can make it up; RPBE's is often many powers of ten above the others', and can give false etching), and the face keeps its structure. In a cycle, residues stay on top and block the face, and a solid that their chemical potentials favour is only noted. The precursor was also run by itself, on the steps that all its cycles on this face share, and once more with its metal's carbides, nitrides, oxides and phosphides free to grow and one atomic layer of the film within reach. Any carbon of its own can also become graphite, with no barrier, in a third such run, and in no other. In those three its own O, and its N except on a nitride, are crowded as its other fragments are. No other solid has a surface of its own, so the model can miss the growth of an oxide that ends a real window. The cycles ended sooner only where they repeated exactly, or were very slow to integrate. Any others are marked as still changing if their deposit varied by over 5% plus 0.005 atoms a nm² in the last 30, unless they swing. A swing's mean can depend on the time steps. Bare foreign adatoms that are under 1e-20 a site name no solid, unless the face also holds islands of them, or bare carbon chains.", "crowding": "A fragment's binding weakens as in DFT's layers of it, or of one with the same two or more atoms other than H, and steeply beyond the densest, which a small cell can make too sharp for a large ligand. Any other, and NH3, is raised by the layer's spreading pressure times its van der Waals footprint, and if it's volatile by at most its binding. Any attraction in DFT's layers is left out, unless single atoms gather into islands. A gas with a calculated vapour pressure counts as volatile above 1e-4 Pa, a sharp switch that can itself start or stop the growth. Only this cycle's own layers lend their curves, so another cycle on this face may crowd the same fragment differently. A molecule that may lie on top of the layer takes almost no room, so one that evaporates slowly can pile up past a layer. A metal complex's saddle is raised as its reactants are, and any other by the mean of its two sides. There are no hydrogen bonds between unlike species, so NH3 and H2O are hindered too much. In 5678 of our rev-vdW-DF2 calculations of a fragment or a saddle in a layer of another, made after this rule was chosen, the mean rise was 0.52 eV, and 0.80 eV by this rule, whose mean error was 0.50 eV (77% of the rises' mean size). 40% of those layers were of O, CO, Cl or F, and 75% on pure metals. A full layer can jam, since a step's products need their whole size in it, which can give a false lack of growth. Growth can be very sensitive to those sizes: making one residue 7% smaller cut one cycle's a hundredfold, and giving fragments that differ only in H their own sizes, in place of one, moved some onsets by over 200 K, in several functionals alike. The model also assumes that H crowds only H, that bare metal atoms crowd only each other, that a co-reactant's own O, N, halogen, Si, B, Al or Zn species crowd only each other (but for O beside a halide or oxide precursor), and that all the rest crowd each other. In DFT's layers those groups do crowd each other. The assumption stands in for a real layer's defects and for reactions on top of it, so the groups' amounts can add up to more than a real face holds. One further run has a single group. Where a layer was calculated in two cells, and its lone fragment binds more strongly in the wider one than in the narrower, that gain is left out, as is any smaller repulsion."}, "checks_against_measurements": ["This model missed our pass mark against published processes (70% of each outcome right, and temperatures within 50 K, better than guessing their median and 75% in order). So did an earlier version, whose cases guided its changes. It ran at its own doses, on flat faces, and is fitted to no case, but wasn't built blind to any. Growth counted, self-limited or not, at any temperature that the paper tried, unless one foreign solid stayed favoured. The figures are rev-vdW-DF2's. Its new cases are too few for a pass. Of 6 processes that grew the metal, it grew it in 3, but all of those are just old cases with one more dose. In 6 that grew an oxide or a nitride, it grew no metal, but nothing else either. For 7 precursors, its temperatures of decomposition were a mean 219 K from the published ones (42% of the absolute temperature; +162 K with its sign), or 120 K (23%; +40 K) if their carbon can become graphite, against 85 K for guessing their median. Many of the published ones are only upper bounds, and one is disputed. On the old cases, which are no test of the changes, it grew the metal in 19 of the 24 that did (RPBE in 4, and rev-vdW-DF2 in 2 if every adsorbate crowds every other), and wrongly in 3 of the 11 that didn't. It was off by 78 K (16%; +58 K) in 18 lowest reported temperatures of growth, against 47 K for guessing, and by 267 K (50%; +255 K) in 8 of decomposition, or 126 K (24%; +37 K) with graphite, against 86 K. Temperatures outside 50 to 650 °C count as those ends, and without graphite 9 of the 15 precursors didn't decompose below 650 °C. Most of the processes that grew the metal burn the ligands of Ru, Rh or Ir, and none confirms the model's growth from a chloride, or of a silicide or an aluminide.", "Against the tabulated enthalpies of 26 whole reactions of 12 precursors (halides, carbonyls and RuO₄), for each molecule of precursor, the mean absolute error was 1.57 eV (47% of the mean size) in rev-vdW-DF2, 1.59 (47%) in r²SCAN+rVV10, 1.94 (57%) in optB88-vdW and 1.76 (52%) in RPBE. Every one was too far uphill in every method, so the methods' spread doesn't show this error. VASP repeated three of them in all but RPBE, and was a further 0.05 to 0.36 eV uphill (2% to 13% of the error). In rev-vdW-DF2, 93 differences between them of over 0.3 eV (5.1 on average) were 15% off, and 95% had the right sign. So rev-vdW-DF2 missed our pass mark (0.5 eV and 15%). For 3 that burn two precursors' ligands, the mean absolute error was 5.53 eV (8.9% of the mean size) in rev-vdW-DF2, 4.46 (7.1%) in r²SCAN+rVV10, 5.67 (9.1%) in optB88-vdW and 4.88 (7.8%) in RPBE. So rev-vdW-DF2 missed our pass mark (the same).", "Against 15 barriers of small molecules on Ru, Rh, Ir and NiAl, derived from measurements (three are those of functionals that match molecular beams, one of them RPBE), the mean absolute error was 0.41 eV (46% of the mean size) in rev-vdW-DF2, 0.50 (55%) in r²SCAN+rVV10, 0.35 (39%) in optB88-vdW and 0.16 (18%) in RPBE. On average rev-vdW-DF2 put the 7 from the gas 0.56 eV (77%) too low, the 5 splittings on the surface 0.29 eV (31%) too low and the 3 recombinations 0.28 eV (22%) too high. In rev-vdW-DF2, 29 differences between them of over 0.2 eV (0.87 on average) were 58% off, and 86% had the right sign. So rev-vdW-DF2 missed our pass mark (0.2 eV and 25%, with differences under 50% off and 85% right in sign). RPBE met it. Trends between faces are barely tested. No measured case had a halogen, a precursor or a large ligand, or was on Mo or a silicide.", "Against 9 binding energies of H, O and small molecules on Ru, Rh and Ir, derived from measurements, the mean absolute error was 0.33 eV (29% of the mean size) in rev-vdW-DF2, 0.49 (43%) in r²SCAN+rVV10, 0.33 (29%) in optB88-vdW and 0.29 (25%) in RPBE. In rev-vdW-DF2, all of them were too strong. RPBE's error is mostly that of NH₃ and two alkanes, which it binds too weakly or not at all. In rev-vdW-DF2, 7 differences between them of over 0.2 eV (0.61 on average) were 25% off, and 100% had the right sign. So rev-vdW-DF2 missed our pass mark (0.2 eV and 25%, with differences under 50% off and 85% right in sign). Trends between faces are barely tested. No measured case had a halogen, a precursor or a large ligand, or was on Mo or a compound."], "this_network": {"fragments": 39, "steps": {"with a saddle": 51, "with no saddle on their lowest proposed path": 1, "with an estimated top": 1, "dropped, since a fragment of theirs falls apart by itself": 1}, "layers": 8}, "how_steps_are_given": "Each functional's list is the reaction energy and the barrier (electronic, in eV), and log10 of the rate constant per second at 200, 300 and 400 °C. All are for the bare face, and count from reactants that lie apart, so crowding changes them. A rate is the constant times each reactant's coverage, and a landing's is for one site at its dose's pressure. The bonds and the prefactor are rev-vdW-DF2's, and the prefactor goes with the electronic barrier at 300 °C. The lists of fastest steps rank only scissions, chosen transfers and desorption, and not additions or most other reverse steps, which may be faster.", "cycle": {"simulation": "rev-vdW-DF2's at 250 °C", "outcome": "self-limited growth", "its last cycle's balance for each Rh atom, to two figures, without traces but with side reactions, which an endless supply of gas can make huge": "Rh(CH2CHCH2)3(g) + 8400 HI(g) → Rh(s) + 1.1 CH3CHCH2(g) + 4200 H2(g) + 4200 I2(g) + 5.7 CH4(g)", "doubt": "For its gases to leave at 250 °C, the model's crowding has to weaken their binding: I2's by at least 2.7 eV. On a real face they may stay, or react in another way.", "route": "One closed route along that cycle's net flows, for one unit of Rh. Others run beside it, so its net reaction needn't be the balance. On balance this route takes up no HI.", "net": {"reaction": "Rh(CH2CHCH2)3(g) + 21/2 H2(g) → Rh(s) + 9 CH4(g)", "electronic energy, and free energy at 200, 300 and 400 °C with each gas at 1 bar, in eV": {"rev-vdW-DF2": [-10.44, -7.94, -7.73, -7.49], "r²SCAN+rVV10": [-11.49, -8.99, -8.79, -8.54], "optB88-vdW": [-10.36, -7.87, -7.66, -7.41], "RPBE": [-11.5, -9.0, -8.79, -8.55]}, "agreement": "The functionals agree on the sign at 300 °C, where they differ by up to 1.13 eV, or 14% of its mean size.", "by_other_methods": {"about": "Enthalpy at 298 K, partly from measurement. The gases and the solid's free atoms are in each method, in Gaussians, with rev-vdW-DF2's vibrations. The atoms condense by their elements' measured enthalpies of sublimation (CRC Handbook, 2000), and a compound forms from its elements in rev-vdW-DF2. It has no spin–orbit coupling, whose lowering of a heavy atom would put deposition further downhill. No rate or simulation uses it. Against the tabulated enthalpies of 12 reductions of gaseous halides and oxides by H₂, the mean absolute error was 0.46 eV (20% of the mean size) in ωB97M-V, 0.55 (23%) in ωB97M(2) and 0.35 (15%) in CCSD(T). So ωB97M-V missed our pass mark (0.5 eV and 15%). On the 26 reactions by which the slabs' methods were checked, the mean absolute error was 0.72 eV (21% of the mean size) in ωB97M-V, 0.85 (25%) in ωB97M(2) and 0.32 (9.4%) in CCSD(T). On the 3 that burn ligands, the mean absolute error was 1.68 eV (2.7% of the mean size) in ωB97M-V, 1.68 (2.7%) in ωB97M(2) and 0.32 (2.1%) in CCSD(T) (on the 1 that gave a value). No scored case had Rh or Ir.", "enthalpy_at_25_°C_eV": {"CCSD(T)": -9.6, "ωB97M-V": -10.42, "ωB97M(2)": -9.68}}}, "doses": [{"dose": "Rh(CH2CHCH2)3", "sum": "Rh(CH2CHCH2)3(g) → Rh(s) + 3 CCHC* + 6 H2(g)", "steps": [{"step": "Rh(CH2CHCH2)3(g) → Rh(CH2CHCH2)3*", "rev-vdW-DF2": [-2.86, 0.0, 3.7, 3.7, 3.7], "r²SCAN+rVV10": [-3.39, 0.0, 3.7, 3.7, 3.7], "optB88-vdW": [-2.84, 0.0, 3.7, 3.7, 3.7], "RPBE": [-0.22, 0.0, 0.7, 0.2, -0.1]}, {"step": "Rh(CH2CHCH2)3* → Rh(CH2CHCH2)2* + CH2CHCH2*", "rev-vdW-DF2": [-0.93, 0.0, 13.0, 13.1, 13.1], "r²SCAN+rVV10": [-1.04, 0.0, 13.0, 13.1, 13.1], "optB88-vdW": [-0.96, 0.02, 13.0, 13.1, 13.1], "RPBE": [-1.23, 0.0, 13.0, 13.1, 13.1], "bonds_at_the_saddle": "Rh–C 2.63 Å", "log10_prefactor": 13.1}, {"step": "Rh(CH2CHCH2)2* → Rh(CH2CHCH2)(CH2CHCH)* + H*", "rev-vdW-DF2": [-0.5, 0.34, 9.9, 10.4, 10.7], "r²SCAN+rVV10": [-0.62, 0.27, 10.7, 11.0, 11.3], "optB88-vdW": [-0.41, 0.45, 8.8, 9.4, 9.9], "RPBE": [-0.34, 0.49, 8.4, 9.1, 9.6], "bonds_at_the_saddle": "C–H 1.39 Å", "log10_prefactor": 13.4}, {"step": "Rh(CH2CHCH2)(CH2CHCH)* → Rh(CH2CHCH2)* + CH2CHCH*", "rev-vdW-DF2": [0.38, 0.4, 9.1, 9.8, 10.4], "r²SCAN+rVV10": [0.45, 0.46, 8.5, 9.4, 10.0], "optB88-vdW": [0.4, 0.43, 8.8, 9.6, 10.2], "RPBE": [0.1, 0.2, 11.3, 11.6, 11.9], "bonds_at_the_saddle": "Rh–C 3.12 Å", "log10_prefactor": 13.4}, {"step": "Rh(CH2CHCH2)* → Rh* + CH2CHCH2*", "rev-vdW-DF2": [0.16, 0.38, 8.5, 9.1, 9.5], "r²SCAN+rVV10": [0.1, 0.34, 9.0, 9.5, 9.8], "optB88-vdW": [0.17, 0.41, 8.1, 8.8, 9.2], "RPBE": [0.56, 0.82, 3.8, 5.2, 6.2], "bonds_at_the_saddle": "Rh–C 2.18 Å", "log10_prefactor": 12.4}, {"step": "CH2CHCH2* → CH2CHCH* + H*", "times": "2", "rev-vdW-DF2": [0.06, 0.53, 8.2, 9.0, 9.5], "r²SCAN+rVV10": [0.0, 0.5, 8.6, 9.3, 9.8], "optB88-vdW": [0.17, 0.66, 6.9, 7.9, 8.6], "RPBE": [0.19, 0.68, 6.7, 7.7, 8.4], "bonds_at_the_saddle": "C–H 1.60 Å", "log10_prefactor": 13.7}, {"step": "CH2CHCH* → CH2CHC* + H*", "times": "3", "rev-vdW-DF2": [-0.22, 0.32, 10.7, 11.1, 11.4], "r²SCAN+rVV10": [-0.28, 0.3, 10.9, 11.3, 11.5], "optB88-vdW": [-0.15, 0.4, 9.9, 10.4, 10.8], "RPBE": [-0.17, 0.38, 10.1, 10.6, 11.0], "bonds_at_the_saddle": "C–H 1.57 Å", "log10_prefactor": 13.9}, {"step": "CH2CHC* → CHCHC* + H*", "times": "3", "rev-vdW-DF2": [0.02, 0.55, 8.4, 9.2, 9.8], "r²SCAN+rVV10": [-0.09, 0.49, 9.1, 9.8, 10.3], "optB88-vdW": [0.13, 0.66, 7.2, 8.2, 9.0], "RPBE": [0.15, 0.68, 7.0, 8.1, 8.9], "bonds_at_the_saddle": "C–H 1.58 Å", "log10_prefactor": 14.1}, {"step": "CHCHC* → CCHC* + H*", "times": "3", "rev-vdW-DF2": [0.23, 0.75, 6.4, 7.6, 8.4], "r²SCAN+rVV10": [0.19, 0.75, 6.4, 7.6, 8.4], "optB88-vdW": [0.32, 0.84, 5.5, 6.8, 7.8], "RPBE": [0.29, 0.81, 5.8, 7.1, 8.0], "bonds_at_the_saddle": "C–H 1.63 Å", "log10_prefactor": 14.2}, {"step": "2 H* → H2*, with no saddle by assumption", "times": "6", "note": "Many starts of H2* fell apart as they relaxed on the learned potential PET-MAD, so the simulation lets it split and rejoin with no saddle, beside any path that has one. DFT didn't test that.", "reaction_energy_eV": {"rev-vdW-DF2": 0.57, "r²SCAN+rVV10": 0.62, "optB88-vdW": 0.53, "RPBE": 0.53}}, {"step": "H2* → H2(g)", "times": "6", "rev-vdW-DF2": [0.47, 0.47, 9.4, 10.2, 10.7], "r²SCAN+rVV10": [0.65, 0.65, 7.4, 8.6, 9.3], "optB88-vdW": [0.39, 0.39, 10.3, 10.9, 11.3], "RPBE": [0.22, 0.22, 12.0, 12.3, 12.6], "log10_prefactor": 14.3}, {"step": "Rh* → Rh(s)", "reaction_energy_eV": {"rev-vdW-DF2": -1.55, "r²SCAN+rVV10": -1.62, "optB88-vdW": -1.47, "RPBE": -1.36}}]}, {"dose": "H2", "sum": "3 CCHC* + 33/2 H2(g) → 9 CH4(g)", "steps": [{"step": "H2(g) → H2*", "times": "33/2", "rev-vdW-DF2": [-0.47, 0.0, 5.8, 5.7, 5.7], "r²SCAN+rVV10": [-0.65, 0.0, 5.8, 5.7, 5.7], "optB88-vdW": [-0.39, 0.0, 5.8, 5.7, 5.7], "RPBE": [-0.22, 0.0, 5.8, 5.7, 5.7]}, {"step": "H2* → 2 H*", "times": "33/2", "rev-vdW-DF2": [-0.57, 0.02, 13.0, 13.1, 13.1], "r²SCAN+rVV10": [-0.62, 0.01, 13.0, 13.1, 13.1], "optB88-vdW": [-0.53, 0.04, 13.0, 13.1, 13.1], "RPBE": [-0.53, 0.03, 13.0, 13.1, 13.1], "bonds_at_the_saddle": "H–H 1.17 Å", "log10_prefactor": 13.3}, {"step": "CCHC* + H* → CHCHC*", "times": "3", "rev-vdW-DF2": [-0.23, 0.52, 7.6, 8.6, 9.3], "r²SCAN+rVV10": [-0.19, 0.57, 7.2, 8.2, 9.0], "optB88-vdW": [-0.32, 0.52, 7.6, 8.6, 9.3], "RPBE": [-0.29, 0.52, 7.6, 8.6, 9.3], "bonds_at_the_saddle": "C–H 1.63 Å", "log10_prefactor": 13.2}, {"step": "CHCHC* → CHC* + CH*", "times": "3", "rev-vdW-DF2": [-0.07, 1.14, 2.0, 4.1, 5.5], "r²SCAN+rVV10": [-0.16, 1.19, 1.5, 3.6, 5.1], "optB88-vdW": [0.0, 1.17, 1.7, 3.8, 5.2], "RPBE": [-0.01, 1.18, 1.6, 3.7, 5.2], "bonds_at_the_saddle": "C–C 2.00 Å", "log10_prefactor": 14.1}, {"step": "CHC* + H* → C2H2*", "times": "3", "rev-vdW-DF2": [-0.27, 0.7, 6.0, 7.3, 8.3], "r²SCAN+rVV10": [-0.17, 0.75, 5.4, 6.8, 7.8], "optB88-vdW": [-0.4, 0.7, 6.0, 7.3, 8.3], "RPBE": [-0.39, 0.7, 6.0, 7.3, 8.2], "bonds_at_the_saddle": "C–H 1.61 Å", "log10_prefactor": 13.5}, {"step": "C2H2* → 2 CH*", "times": "3", "rev-vdW-DF2": [-0.46, 0.68, 6.0, 7.1, 8.0], "r²SCAN+rVV10": [-0.57, 0.65, 6.3, 7.4, 8.2], "optB88-vdW": [-0.4, 0.73, 5.4, 6.7, 7.6], "RPBE": [-0.4, 0.72, 5.5, 6.8, 7.7], "bonds_at_the_saddle": "C–C 2.31 Å", "log10_prefactor": 13.1}, {"step": "CH* + H* → CH2*", "times": "9", "rev-vdW-DF2": [0.59, 0.64, 6.3, 7.5, 8.4], "r²SCAN+rVV10": [0.65, 0.69, 5.7, 7.1, 8.0], "optB88-vdW": [0.56, 0.64, 6.3, 7.6, 8.4], "RPBE": [0.55, 0.62, 6.6, 7.8, 8.6], "bonds_at_the_saddle": "C–H 1.44 Å", "log10_prefactor": 13.2}, {"step": "CH2* + H* → CH3*", "times": "9", "rev-vdW-DF2": [0.18, 0.59, 6.7, 7.9, 8.7], "r²SCAN+rVV10": [0.23, 0.64, 6.1, 7.4, 8.3], "optB88-vdW": [0.12, 0.58, 6.8, 7.9, 8.8], "RPBE": [0.14, 0.58, 6.8, 7.9, 8.8], "bonds_at_the_saddle": "C–H 1.58 Å", "log10_prefactor": 13.1}, {"step": "CH3* + H* → CH4*", "times": "9", "rev-vdW-DF2": [0.05, 0.67, 6.7, 8.0, 9.0], "r²SCAN+rVV10": [0.22, 0.79, 5.3, 6.9, 8.1], "optB88-vdW": [-0.15, 0.57, 7.7, 8.9, 9.8], "RPBE": [-0.47, 0.44, 9.0, 10.0, 10.7], "bonds_at_the_saddle": "C–H 1.55 Å", "log10_prefactor": 13.9}, {"step": "CH4* → CH4(g)", "times": "9", "rev-vdW-DF2": [0.14, 0.14, 11.2, 11.3, 11.3], "r²SCAN+rVV10": [0.21, 0.21, 10.6, 10.8, 10.9], "optB88-vdW": [0.19, 0.19, 10.8, 10.9, 11.0], "RPBE": [-0.11, 0.0, 13.0, 13.1, 13.1], "log10_prefactor": 12.6}]}]}, "competing_reactions": {"fastest_steps_of_each_reactant_and_ligand": {"Rh(CH2CHCH2)3*": [{"step": "Rh(CH2CHCH2)3* → Rh(CH2CHCH2)2* + CH2CHCH2*", "values": "as above"}, {"step": "Rh(CH2CHCH2)3* → Rh(CH2CHCH2)2(CH2CHCH)* + H*", "rev-vdW-DF2": [-0.78, 0.2, 11.9, 12.2, 12.3], "r²SCAN+rVV10": [-0.87, 0.2, 11.9, 12.1, 12.3], "optB88-vdW": [-0.7, 0.23, 11.5, 11.8, 12.0], "RPBE": [-0.73, 0.22, 11.7, 12.0, 12.2], "bonds_at_the_saddle": "C–H 1.56 Å", "log10_prefactor": 13.9}, {"step": "Rh(CH2CHCH2)3* + H* → Rh(CH2CHCH2)2* + CH3CHCH2*", "note": "Its top isn't a converged saddle, but is held where a learned potential's was.", "rev-vdW-DF2": [-0.54, 0.28, 11.2, 11.8, 12.2], "r²SCAN+rVV10": [-0.57, 0.31, 10.8, 11.5, 12.0], "optB88-vdW": [-0.65, 0.24, 11.6, 12.2, 12.6], "RPBE": [-1.05, 0.05, 13.0, 13.1, 13.1], "log10_prefactor": 14.3}, {"step": "Rh(CH2CHCH2)3* → Rh(CH2CHCH2)3(g)", "rev-vdW-DF2": [2.86, 2.86, -12.1, -6.6, -2.8], "r²SCAN+rVV10": [3.39, 3.39, -17.6, -11.2, -6.8], "optB88-vdW": [2.84, 2.84, -11.9, -6.5, -2.7], "RPBE": [0.22, 0.22, 13.0, 13.1, 13.1], "log10_prefactor": 18.5}], "HI*": [{"step": "HI* → H* + I*", "note": "Its lowest proposed path had no saddle. Any further barrier is the height of a pose on that path over the lowest one.", "rev-vdW-DF2": [-2.03, 0.0, 13.0, 13.1, 13.1], "r²SCAN+rVV10": [-2.27, 0.0, 13.0, 13.1, 13.1], "optB88-vdW": [-1.93, 0.0, 13.0, 13.1, 13.1], "RPBE": [-1.83, 0.0, 13.0, 13.1, 13.1], "log10_prefactor": 13.1}, {"step": "HI* → HI(g)", "rev-vdW-DF2": [0.76, 0.76, 6.8, 8.0, 8.9], "r²SCAN+rVV10": [0.9, 0.9, 5.3, 6.9, 7.9], "optB88-vdW": [0.77, 0.77, 6.7, 8.0, 8.9], "RPBE": [0.15, 0.15, 13.0, 13.1, 13.1], "log10_prefactor": 14.7}], "H2*": [{"step": "H2* → 2 H*", "values": "as above"}, {"step": "H2* → H2(g)", "values": "as above"}], "CH2CHCH2*": [{"step": "CH2CHCH2* → CH2CHCH* + H*", "values": "as above"}]}, "the_precursor_alone": {"about": "One dose and purge of the precursor on the clean face at 400 °C, in rev-vdW-DF2's simulation.", "gases_given_off_less_taken_up_per_nm2": {"H2(g)": 9.4, "C2H2(g)": 1.9, "Rh(CH2CHCH2)3(g)": -1.7}, "left_on_each_nm2": {"CCHC*": 3.6, "C2*": 0.53, "C*": 0.11}, "one_of_its_routes": "Rh(CH2CHCH2)3(g) → Rh(s) + 3 CCHC* + 6 H2(g)", "steps": [{"step": "Rh(CH2CHCH2)3(g) → Rh(CH2CHCH2)3*", "values": "as above"}, {"step": "Rh(CH2CHCH2)3* → Rh(CH2CHCH2)2* + CH2CHCH2*", "values": "as above"}, {"step": "Rh(CH2CHCH2)2* → Rh(CH2CHCH2)(CH2CHCH)* + H*", "values": "as above"}, {"step": "Rh(CH2CHCH2)(CH2CHCH)* → Rh(CH2CHCH2)* + CH2CHCH*", "values": "as above"}, {"step": "Rh(CH2CHCH2)* → Rh* + CH2CHCH2*", "values": "as above"}, {"step": "CH2CHCH2* → CH2CHCH* + H*", "times": "2", "values": "as above"}, {"step": "CH2CHCH* → CH2CHC* + H*", "times": "3", "values": "as above"}, {"step": "CH2CHC* → CHCHC* + H*", "times": "3", "values": "as above"}, {"step": "CHCHC* → CCHC* + H*", "times": "3", "values": "as above"}, {"step": "2 H* → H2*, with no saddle by assumption", "times": "6", "values": "as above"}, {"step": "H2* → H2(g)", "times": "6", "values": "as above"}, {"step": "Rh* → Rh(s)", "values": "as above"}]}, "by_thermodynamics": {"about": "Each reactant's most favourable overall reaction by itself or with the film, whatever its rate, among the calculated solids and this network's gases, by rev-vdW-DF2's free energy at 300 °C.", "Rh(CH2CHCH2)3": {"reaction": "Rh(CH2CHCH2)3(g) → Rh(s) + 21/4 C(s) + 15/4 CH4(g)", "electronic energy, and free energy at 200, 300 and 400 °C with each gas at 1 bar, in eV": {"rev-vdW-DF2": [-5.27, -6.95, -7.27, -7.58], "r²SCAN+rVV10": [-5.4, -7.09, -7.41, -7.71], "optB88-vdW": [-5.31, -6.99, -7.31, -7.62], "RPBE": [-4.77, -6.46, -6.78, -7.08]}, "agreement": "The functionals agree on the sign at 300 °C, where they differ by up to 0.63 eV, or 9% of its mean size."}, "HI": {"reaction": "1/3 Rh(s) + HI(g) → 1/3 RhI3(s) + 1/2 H2(g)", "electronic energy, and free energy at 200, 300 and 400 °C with each gas at 1 bar, in eV": {"rev-vdW-DF2": [-0.74, -0.26, -0.17, -0.08], "r²SCAN+rVV10": [-0.83, -0.35, -0.25, -0.16], "optB88-vdW": [-0.85, -0.37, -0.28, -0.19], "RPBE": [-0.3, 0.19, 0.28, 0.37]}, "agreement": "The functionals disagree on the sign at 300 °C, where they differ by up to 0.56 eV, or 229% of its mean size."}, "H2": "none"}, "decomposition_in_the_gas": {"method": "Single points in Gaussian bases in our DFT code, on PBE0-D3(BJ) structures, for the single steps that a search with the learned potential OrbMol-v2 found likeliest. Saddles have transition-state theory's rates, and bonds that break without one a ceiling, from rejoining at every collision. The rates are for 10 Pa of the vapour in 100 Pa of N2, and are forward ones alone, so less is lost where the products rejoin. Surfaces, chains and routes of several steps aren't counted, and can be far faster. Against 5 measured rates of silanes' and aluminium alkyls' eliminations at high pressure, the rates were off by a mean factor of 18.1 in ωB97M-V, 19.8 in PBE0-D3(BJ) and 86.0 in r²SCAN-D4. As free-energy barriers, in ωB97M-V, 8 differences between them of over 0.2 eV (0.68 on average) were 29% off, and 100% had the right sign. So ωB97M-V missed our pass mark (tenfold, with differences under 50% off and 85% right in sign). No transition metal's rate was checked, nor the slowing at low pressure. These rates aren't in the simulation.", "Rh(CH2CHCH2)3": {"fastest_at_400_°C": "Rh(CH2CHCH2)3 → Rh(CH2CHCH2)2 + CH2CHCH2", "doubts": ["Some of these results are doubtful; see the notes after them."], "log10 of a ceiling on the calculated channels' forward rate per second at 200, 300 and 400 °C": {"ωB97M-V": [-1.8, 1.6, 3.9], "PBE0-D3(BJ)": [-2.3, 1.6, 4.2], "r²SCAN-D4": [-3.0, 1.0, 3.7], "ωB97M(2)": [-7.4, -2.7, 0.6], "CCSD(T)": [-5.3, -1.0, 2.1]}, "notes_on_the_results": {"doubts": ["The total lacks Rh(CH2CHCH2)3 → RhH(CH2CHCH2)2 + CH2CCH2, which has no rate but may be faster.", "ωB97M-V's energy of Rh(CH2CHCH2)3 → Rh(CH2CHCH2)2 + CH2CHCH2 is 34 kJ/mol below CCSD(T)'s 261 (both electronic), so the main value is unsure.", "The energy of Rh(CH2CHCH2)3 → Rh(CH2CHCH2)2 + CH2CHCH2 by ωB97M(2) lies 51 kJ/mol outside the other functionals' 221 to 227 (all electronic). Either side may be wrong."]}}, "HI": {"fastest_at_400_°C": "HI → H + I", "log10 of a ceiling on the calculated channels' forward rate per second at 200, 300 and 400 °C": {"ωB97M-V": [-24.1, -18.8, -15.0], "PBE0-D3(BJ)": [-24.3, -18.9, -15.1], "r²SCAN-D4": [-24.6, -19.2, -15.3], "ωB97M(2)": [-24.9, -19.4, -15.6], "CCSD(T)": [-25.1, -19.6, -15.7]}}, "H2": {"fastest_at_400_°C": "H2 → 2 H", "log10 of a ceiling on the calculated channels' forward rate per second at 200, 300 and 400 °C": {"ωB97M-V": [-39.8, -31.6, -25.8], "PBE0-D3(BJ)": [-38.0, -30.1, -24.5], "r²SCAN-D4": [-39.4, -31.3, -25.6], "ωB97M(2)": [-39.8, -31.6, -25.8], "CCSD(T)": [-40.2, -31.9, -26.1]}}}}, "simulated_growth": {"about": "Simulated every 25 °C. Growth is the metal's atoms a nm² in the last cycle, and counts from 0.15. It's unlimited, as in chemical vapour deposition, if it's over 30 or if a dose of the precursor by itself still deposits over a quarter as much after 200 to 1,900 s of it, on the shared steps, which lack any traps or routes that this cycle's add. That deposit may then still be changing, by tenfold or more. What one reactant deposits otherwise is named at about that share, and etching is a net loss of the metal. Such rates assume an endless supply of gas. Self-limited growth needn't be saturated, since the cycle may clear the residues that stop a reactant by itself. A window is where growth is self-limited, the metal's share of the deposit is within 9 at.% of the film's, the precursor doesn't go on depositing with its residues, and no foreign solid is named. One is named only if it's favoured at the end of every dose (in unlimited growth, of the precursor's), among the elements and the incomplete set of compounds, nearly all binary, that were calculated. The face also has to hold over one atom a nm² of each of its foreign elements, even if only in whole ligands, so a solid may be favoured within a window too. Of several, the one that gains most for each of its atoms is named, though another may be more stable. Wherever growth passed those tests as self-limited, up to five cycles were also run with the precursor's dose 100 times as long, and likewise with that of any co-reactant with Al or Zn. The precursor's part of a deposit is its metal, and that co-reactant's is all the rest. Unless that part was then under 4.5 atoms a nm², or under 7.5 times the usual growth, whole runs followed with the dose 10 and 100 times as long, and one that swings gives its mean. A rise from one length to the next is steep if each usual dose's length adds over 0.15 atoms a nm², and over a quarter of the usual growth. Growth doesn't count as self-limited where that part passes 45 atoms a nm² (80 for the precursor on a metal, with a co-reactant of Si or B, or with one of Al or Zn where the precursor alone deposits under 0.15) with or after a steep rise, even if it then levels off. Where the hundredfold dose gave under 45, but over 13.5 and over 22.5 times the usual growth, a dose 1,000 times as long was run too, which counts only if its own rise is steep. All those runs start from the clean face, which a longer dose can poison sooner, so a rise can be missed. The amounts are given up to 400 °C, and not for the further runs. All four functionals put every checked deposition from a halide, a carbonyl or RuO4 too far uphill, by about half of its enthalpy's mean size, so a lack of growth, or etching, may be false even where they agree.", "doubt": "As the precursor lands, a ligand already lets go of much of its hold on the metal, so its binding includes that, and its first barriers aren't those of the whole molecule. Whether a search finds such a form is partly chance, and can make similar precursors' binding differ by over 2 eV. The precursor's carbon has no sink in the model's main runs, so any that stays shuts the face, and limits the growth by assumption. A lack of deposition by the precursor alone, or a window's upper end, is therefore no sign that it's stable. In the other limit, if its carbon can also become graphite with no barrier, which may be too easy, the precursor alone first goes on depositing at 175 °C in rev-vdW-DF2. Only bare C atoms and chains become graphite, so any other fragments can jam the face, and delay that by over 100 K.", "rev-vdW-DF2": {"outcomes": {"50 to 100 °C": "self-limited growth", "125 to 150 °C": "self-limited growth, with solid C favoured", "175 to 400 °C": "self-limited growth", "425 to 650 °C": "unlimited growth, with solid C favoured"}, "°C": [100, 150, 200, 250, 300, 350, 400], "Rh in a cycle": [0.58, 1.1, 1.2, 1.3, 1.3, 1.4, 1.7], "Rh from the precursor alone, with no sink for its carbon": [0, 0, 0, 0, 0.0053, 0.045, 0.34], "Rh from the precursor alone, if its residues can form solids, and its carbon graphite, with no barrier": [0, 0, 1.4, 2.3, 20, 260, 140000], "atoms a nm² in a cycle with longer doses of Rh(CH2CHCH2)3": {"375 °C": {"times as long": [1, 10, 100], "Rh": [1.5, 2.9, 17]}, "400 °C": {"times as long": [1, 10, 100, 1000], "Rh": [1.7, 5.2, 40, 390]}}, "C left in broken ligands by its first dose": [12, 12, 12, 12, 12, 12, 12]}, "r²SCAN+rVV10": {"outcomes": {"50 °C": "self-limited growth, with solid RhI3 favoured", "75 to 425 °C": "self-limited growth", "450 to 650 °C": "unlimited growth, with solid C favoured"}, "°C": [100, 150, 200, 250, 300, 350, 400], "Rh in a cycle": [0.53, 1.1, 1.3, 1.3, 1.4, 1.4, 1.5], "Rh from the precursor alone, with no sink for its carbon": [0, 0, 0, 0, 0, 0.01, 0.074], "Rh from the precursor alone, if its residues can form solids, and its carbon graphite, with no barrier": [0, 0, 1.4, 1.6, 7.0, 75, 140000], "C left in broken ligands by its first dose": [12, 12, 12, 12, 12, 12, 12]}, "optB88-vdW": {"outcomes": {"50 °C": "self-limited growth, with solid RhI3 favoured", "75 to 100 °C": "self-limited growth", "125 to 150 °C": "self-limited growth, with solid C favoured", "175 to 300 °C": "self-limited growth", "325 to 650 °C": "unlimited growth, with solid C favoured"}, "°C": [100, 150, 200, 250, 300, 350, 400], "Rh in a cycle": [0.62, 1.2, 1.3, 1.4, 1.8, 4.1, 7.0], "Rh from the precursor alone, with no sink for its carbon": [0, 0, 0, 0.029, 0.4, 2.7, 5.5], "Rh from the precursor alone, if its residues can form solids, and its carbon graphite, with no barrier": [0, 0.0058, 1.4, 3.6, 43, 470, 140000], "atoms a nm² in a cycle with longer doses of Rh(CH2CHCH2)3": {"275 °C": {"times as long": [1, 10, 100], "Rh": [1.5, 2.6, 14]}, "300 °C": {"times as long": [1, 10, 100, 1000], "Rh": [1.8, 5.4, 42, 410]}}, "C left in broken ligands by its first dose": [12, 12, 12, 12, 12, 12, 12]}, "RPBE": {"outcomes": {"50 to 75 °C": "self-limited growth", "100 to 400 °C": "self-limited growth, with solid C favoured", "425 to 650 °C": "self-limited growth"}, "°C": [100, 150, 200, 250, 300, 350, 400], "Rh in a cycle": [0.67, 0.37, 0.31, 0.28, 0.28, 0.29, 0.3], "Rh from the precursor alone, with no sink for its carbon": [0, 0, 0, 0, 0, 0.011, 0.046], "Rh from the precursor alone, if its residues can form solids, and its carbon graphite, with no barrier": [0, 1.1, 20, 34, 22, 16, 11], "atoms a nm² in a cycle with longer doses of Rh(CH2CHCH2)3": {"400 °C": {"times as long": [1, 10, 100], "Rh": [0.3, 0.97, 4.9]}}, "C left in broken ligands by its first dose": [9.2, 7.8, 5.4, 4.3, 4.0, 3.9, 3.8]}, "rev-vdW-DF2, if every adsorbate crowds every other": {"50 °C": "no growth of Rh", "75 to 125 °C": "self-limited growth", "150 to 225 °C": "no growth of Rh", "250 to 425 °C": "self-limited growth", "450 °C": "growth; the deposit rises steeply with a longer dose of Rh(CH2CHCH2)3, to several layers", "475 to 650 °C": "unlimited growth, with solid C favoured"}, "rev-vdW-DF2, if a metal atom can join or leave the film with one halogen, as at a kink": {"50 to 100 °C": "self-limited growth", "125 to 150 °C": "self-limited growth, with solid C favoured", "175 to 400 °C": "self-limited growth", "425 to 650 °C": "unlimited growth, with solid C favoured"}}, "one_simulated_cycle": {"about": "Cycle 3 of rev-vdW-DF2's simulation at 250 °C, on each nm². Only the largest amounts are given.", "doses": [{"dose": "Rh(CH2CHCH2)3", "gases_given_off_less_taken_up": {"H2(g)": 7.7, "Rh(CH2CHCH2)3(g)": -1.3, "C2H2(g)": 0.017}, "left_after_its_purge": {"I*": 4.8, "CCHC*": 4.0}}, {"dose": "HI", "gases_given_off_less_taken_up": {"HI(g)": -11000, "H2(g)": 5500, "I2(g)": 5500, "I(g)": 0.03, "C2H4(g)": 0.017}, "left_after_its_purge": {"I*": 7.0, "CCHC*": 4.0}}, {"dose": "H2", "gases_given_off_less_taken_up": {"H2(g)": -18, "CH4(g)": 7.3, "HI(g)": 2.1, "CH3CHCH2(g)": 1.4, "C2H4(g)": 0.013}, "left_after_its_purge": {"I*": 4.8, "C*": 0.35}}]}, "simulated_window_up_to_400_°C": {"rev-vdW-DF2": "50 to 100 and 175 to 400 °C", "r²SCAN+rVV10": "75 to 400 °C", "optB88-vdW": "75 to 100 and 175 to 300 °C", "RPBE": "50 to 75 °C", "agreement": "All have one, and share 75 °C.", "rev-vdW-DF2, if every adsorbate crowds every other": "75 to 125 and 250 to 400 °C", "rev-vdW-DF2, if a metal atom can join or leave the film with one halogen, as at a kink": "50 to 100 and 175 to 400 °C", "what the precursor's own deposition leaves of each window if its carbon can also become graphite with no barrier": {"rev-vdW-DF2": "50 to 100 °C", "r²SCAN+rVV10": "75 to 175 °C", "optB88-vdW": "75 to 100 °C", "RPBE": "50 to 75 °C"}, "caveat": "Within rev-vdW-DF2's window, a long dose of the precursor by itself favours solid C. It might go on decomposing on that solid, which the model can't show, so a real window may end far lower.", "solids_within_a_cycle": "At 250 °C rev-vdW-DF2 favours solid C after Rh(CH2CHCH2)3, by 1.16 eV an atom; and C after HI, by 0.83 eV an atom. The model keeps such atoms on top, for another dose to remove, so a real film may be less pure, or that solid.", "self-limited growth, without the window's other conditions": {"rev-vdW-DF2": "50 to 400 °C", "r²SCAN+rVV10": "50 to 400 °C", "optB88-vdW": "50 to 300 °C", "RPBE": "50 to 400 °C"}}}